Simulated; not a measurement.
{"formula": "TiMnPt14", "space_group": "P4/mmm", "property": "relaxed structure and formation energy", "method": {"name": "r²SCAN", "program": "our DFT code", "known_error": "On magnetic metals in our tests, it missed measured formation enthalpies by 0.08 eV per atom and volumes by 2% on average. Its competing phases and elements may have used any of our builds. Put on one zero, their energies agreed within 0.13 meV per atom in nine of ten, but about one magnetic run in fifty ended in another state."}, "notes": ["A learned potential took the relaxation's first steps, and DFT finished it. No distortion of lower symmetry was looked for, except any that an order of spins or orbitals brings, so the crystal may be unstable against one.", "The values with spin–orbit coupling rest on a further run, with no atom moved and the spins started along c. All the others leave it out. In our tests on six compounds, our DFT code and VASP differed by 0.01 eV per atom on average in the coupling's effect on the formation energy.", "The hull is built from a list of measured and predicted phases of these elements, in the same method. Most of those were relaxed by a learned potential and then loosely by DFT, which in a few left the potential's cell as it was.", "In our tests the cohesive energies of 22 transition metals missed by 0.4 eV per atom on average, and a compound carries its elements' errors in proportion.", "The states at the Fermi level are averaged over about 0.1 eV.", "A label such as Pt1 counts that element's sites, in the structure's order.", "The formation energy is relative to ω-Ti (lower in r²SCAN than its usual form), antiferromagnetic δ-Mn (lower in r²SCAN than its usual form) and fcc Pt.", "Our list of phases has no other structure of this formula, so none was compared.", "r²SCAN can give a metal moments that are too large, or that the real one lacks, and can choose the wrong order."], "structure": {"cell": {"a": 5.535, "c": 7.908}, "sites": [["Ti", "1a", 0, 0, 0], ["Mn", "1c", 0.5, 0.5, 0], ["Pt", "1b", 0, 0, 0.5], ["Pt", "1d", 0.5, 0.5, 0.5], ["Pt", "2e", 0, 0.5, 0.5], ["Pt", "2f", 0, 0.5, 0], ["Pt", "8r", 0.2489, 0.2489, 0.2429]], "relaxed_in": "r²SCAN", "before_relaxation": {"source": "a calculated one from the Alexandria database", "space_group": "P4/mmm", "cell": {"a": 5.611, "c": 7.848}, "sites": [["Ti", "1a", 0, 0, 0], ["Mn", "1c", 0.5, 0.5, 0], ["Pt", "1b", 0, 0, 0.5], ["Pt", "1d", 0.5, 0.5, 0.5], ["Pt", "2e", 0, 0.5, 0.5], ["Pt", "2f", 0, 0.5, 0], ["Pt", "8r", 0.2492, 0.2492, 0.2426]]}}, "values": {"formation_energy_eV_per_atom": -0.375, "energy_above_hull_meV_per_atom": 33, "cohesive_energy_eV_per_atom": 5.84, "band_gap_eV": 0.0, "states_at_fermi_level_per_eV_per_atom": 1.11, "unenhanced_sommerfeld_coefficient_mJ_per_K2_per_mol_of_atoms": 2.61, "density_g_per_cm3": 19.42, "volume_Å3_per_atom": 15.14, "magnetic_order": "antiferromagnetic", "kind_of_order_is_decided_in_this_method": true, "net_moment_μB_per_formula_unit": 0.0, "formation_energy_with_spin_orbit_eV_per_atom": -0.363, "band_gap_with_spin_orbit_eV": 0.0, "states_at_fermi_level_with_spin_orbit_per_eV_per_atom": 1.05, "dimensions_of_bonding": 3, "is_polar": false, "nearest_neighbours_Å": {"Pt–Pt": 2.74, "Ti–Pt": 2.74, "Mn–Pt": 2.75}, "neighbours": {"Ti": "12 Pt (8 at 2.74 and 4 at 2.77 Å) [cuboctahedron]", "Mn": "12 Pt (8 at 2.75 and 4 at 2.77 Å) [cuboctahedron]", "Pt1, Pt2 and Pt3": "12 Pt at 2.77 to 2.83 Å [cuboctahedron]", "Pt4": "8 Pt at 2.74 Å, 2 Ti at 2.77 Å and 2 Mn at 2.77 Å [cuboctahedron]", "Pt5": "1 Ti at 2.74 Å, 10 Pt at 2.74 to 2.83 Å and 1 Mn at 2.75 Å [cuboctahedron]"}, "shortest_distances_of_other_pairs_Å": {"Ti–Mn": 3.91}, "lowest_mixture_of_other_formulas": [{"formula": "TiPt8", "space_group": "I4/mmm", "share_of_atoms": 0.562, "formation_energy_eV_per_atom": -0.487, "structure_is_from": "the Materials Project"}, {"formula": "MnPt5", "space_group": "Cmmm", "share_of_atoms": 0.25, "formation_energy_eV_per_atom": -0.357, "structure_is_from": "Alexandria"}, {"formula": "MnPt8", "space_group": "I4/mmm", "share_of_atoms": 0.188, "formation_energy_eV_per_atom": -0.241, "structure_is_by_analogy": true}], "energy_above_that_mixture_meV_per_atom": 33}, "run_times": {"relaxation_and_ground_state": ["The learned potential PET-OMat, first guess at the structure, which DFT may not use (16 atoms): 12 s on 4 vCPUs (AMD EPYC).", "Our DFT code, r²SCAN single point, 2 runs (16 atoms, spin-polarised): 30 s (36 k-points) and 44 s (192 k-points, light settings) on 4 vCPUs (Intel Xeon).", "Our DFT code, r²SCAN single point, 11 runs (spin-polarised): from 16 s (16 atoms, 200 k-points, light settings) to 2.7 min (32 atoms, 432 k-points) on 16 vCPUs (Intel Xeon), summing to 8.7 min.", "Our DFT code, r²SCAN relaxation, 2 runs (spin-polarised): 31 s (16 atoms, 150 k-points, 5 steps) and 86 s (32 atoms, 432 k-points, 4 steps) on 16 vCPUs.", "Our DFT code, r²SCAN single point with band energies (32 atoms, 432 k-points, bands at 58 k-points, spin-polarised): 2.7 min on 16 vCPUs (Intel Xeon).", "Our DFT code, r²SCAN single point with density of states (32 atoms, 54 k-points, 432-point k-mesh for the density of states, spin-polarised): 70 s on 16 vCPUs (Intel Xeon).", "Our DFT code, r²SCAN+SOC single point with density of states (32 atoms, 54 k-points, 432-point k-mesh for the density of states): 8.2 min on 16 vCPUs (Intel Xeon).", "Together these used 6.1 vCPU-hours."]}}